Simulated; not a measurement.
{"formula": "Mn2Ru4GaGe", "space_group": "R-3m", "property": "Mössbauer parameters", "of": {"nucleus": "99Ru"}, "method": {"name": "r²SCAN", "program": "dft", "known_error": "In our tests its isomer shifts missed 11 measured ones by 0.06 mm/s on average, of a range of 1.9."}, "notes": ["The parameters are for atoms at rest. Velocities are for the γ ray of 89.4 keV. The coupling is eQVzz, for the excited level's tabulated quadrupole moment Q of +231 mb (Stone, IAEA, INDC(NDS)-0833, 2021). A site's number counts its element's sites in the structure's order.", "The hyperfine field rests on the calculated magnetic order, leaves out its orbital and dipolar parts, which can be as large, and isn't given as a value. In our tests on two oxides, with parallel spins, it was 0.9 and 2.9 times the measured one.", "The isomer shift is against Ru metal, from the density at the nucleus by a straight line that is fitted to the measured shifts of 11 sites. Four of those are complex ions, which we calculated in salts of our own choice. We haven't compared this nucleus's calculated couplings with measured ones.", "The gradients are those of the magnetic state, whose order, uneven filling of the orbitals or slight distortion can give a site a gradient or an asymmetry that the structure's symmetry forbids.", "The remaining notes are on the crystal's structure and ground state.", "r²SCAN can give a metal moments that are too large, or that the real one lacks, and can choose the wrong order."], "values": {"sites": {"Ru1": {"isomer_shift_mm_per_s": -0.44, "quadrupole_coupling_mm_per_s": -0.03, "Vzz_1e21_V_per_m2": -0.44, "asymmetry": 0, "Vzz_axis": "along c (along its bonds to Ga and Mn)", "contact_hyperfine_field_T": null}, "Ru2": {"isomer_shift_mm_per_s": -0.39, "quadrupole_coupling_mm_per_s": 0.0, "Vzz_1e21_V_per_m2": -0.026, "asymmetry": 0, "Vzz_axis": "along c (along its bonds to Ge and Mn)", "contact_hyperfine_field_T": null}}, "mean_isomer_shift_mm_per_s": -0.41}, "structure": {"cell": {"a": 4.22, "c": 20.633}, "sites": [["Mn", "6c", 0, 0, 0.2514], ["Ru", "6c", 0, 0, 0.1263], ["Ru", "6c", 0, 0, 0.3761], ["Ga", "3a", 0, 0, 0], ["Ge", "3b", 0, 0, 0.5]], "relaxed_in": "r²SCAN", "starting_structure": "a calculated one, made by putting other elements into a structure from the Materials Project or the Crystallography Open Database and relaxing it with the learned potential PET-OMat"}, "ground_state": {"method": "r²SCAN", "program": "dft", "energy_above_hull_meV_per_atom": 0, "magnetic_order": "antiferromagnetic"}, "notes_on_the_results": {"notes": ["At Ru1 the calculation gives a contact hyperfine field of size 3.3 T.", "At Ru2 the calculation gives a contact hyperfine field of size 4.7 T.", "By Löwdin's projections, Ru1's d orbitals hold 7.50 electrons, and dxy + dx²−y² − (dxz + dyz)/2 − dz² is −0.01, with z along the axis of Vzz; Ru2's d orbitals hold 7.49 electrons, and dxy + dx²−y² − (dxz + dyz)/2 − dz² is 0.00, with z along the axis of Vzz. These counts move charge from anions to cations, so they compare only between sites with like neighbours, and to about 0.03 electron. A positive imbalance makes Vzz more positive, but uneven p orbitals, which aren't counted, often outweigh it."]}, "run_times": {"this_property": ["r²SCAN single point with electric field gradients, 2 runs (8 atoms, spin-polarised): 66 s (2,048 k-points) and 1.9 min (4,000 k-points) on 16 vCPUs (AMD EPYC).", "r²SCAN single point (8 atoms, 864 k-points, spin-polarised): 2.3 min on 4 vCPUs (AMD EPYC).", "Together these used 57 vCPU-minutes."]}}